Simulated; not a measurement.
{"formula": "Cs2U3PuO12", "space_group": "R-3m", "property": "orbital make-up of the electronic states", "method": {"name": "r²SCAN+U (U = 1 eV on uranium and 1 eV on Pu), with Löwdin's projections of the states", "program": "dft", "known_error": "We haven't tested it with a U on an f shell, and without a U another choice of orbitals often changes a share by 10 to 60% of itself, and typically moves a centre by 0.1 eV, or by 0.3 for an early metal's d and 0.7 for a metal's p."}, "notes": ["The DFT code projects the states on free atoms' orbitals, made orthogonal by Löwdin's method, and our own script averages over energy, so counts and shares are approximate.", "A shell's centre is the mean energy of the middle 80% of its filled states, over all its element's atoms, and its marks are the means around their 10% and 90% points. Its count includes its share of the bonds, so a formally empty shell has one too.", "What a shell has below the lowest energy that is counted, as in the 2s bands of N, O and F, is left out, so its count can be short.", "Energies are from the valence-band top, and states are counted down to −12 eV, or −17 for Cs 5p. A shell may have gaps between its marks, so its centre is a mean and needn't be a level. Weight in a distant band can pull a mark far out, and the centre too.", "The U lowers the filled states of the shell that it acts on and raises the empty ones, so these figures depend on its size.", "In reality the 5f states of U and Pu are much changed by spin–orbit coupling and by correlation, which are left out, so their figures are only a rough guide.", "The shares of the highest filled and the lowest empty state are means over any states that are degenerate with them. Those within 0.3 eV can differ, since a flatter band nearby can outweigh that state.", "The rest of the states lies in shells that aren't named, such as most elements' outer s, or in no orbital, as between the atoms. Most metals' empty p shells aren't projected on, so their neighbours' counts and shares take in part of that weight.", "The empty d shell of Cs isn't projected on, so the other atoms' shares take in part of that weight.", "The d shells of U and Pu are wide enough to take in part of the neighbours' states, so their weight in the filled states can be too high.", "These states are calculated without spin–orbit coupling, which would split Cs 5p.", "The remaining notes are on the crystal's structure and ground state.", "In our tests on UO₂, CeO₂ and CeF₃, the gap in r²SCAN+U was about 1 to 3 eV too narrow (against the measured gaps in Chen and Kaltsoyannis, J. Phys. Chem. C 126, 11426, 2022; Lukens et al., Chemical Science, 2023; and Itoh et al., Journal of Luminescence, 2009).", "With spin–orbit coupling a gap in r²SCAN+U is usually too narrow, so it needn't be nearer the real one than the gap without.", "r²SCAN+U can choose the wrong magnetic order, or give one to a crystal that really has none."], "caution": "The crystal's structure or ground state is in some doubt; see the notes after the results.", "values": {"filled_shells": {"Cs 5p": {"electrons_per_atom": 6.0, "centre_eV": -7.49, "lower_mark_eV": -7.6, "upper_mark_eV": -7.4}, "U 6d": {"electrons_per_atom": 1.7, "centre_eV": -3.71, "lower_mark_eV": -4.6, "upper_mark_eV": -2.5}, "U 5f": {"electrons_per_atom": 2.4, "centre_eV": -2.41, "lower_mark_eV": -3.4, "upper_mark_eV": -1.0}, "Pu 6d": {"electrons_per_atom": 1.3, "centre_eV": -3.47, "lower_mark_eV": -4.7, "upper_mark_eV": -2.0}, "Pu 5f": {"electrons_per_atom": 4.7, "centre_eV": -1.3, "lower_mark_eV": -3.2, "upper_mark_eV": -0.2}, "O 2p": {"electrons_per_atom": 4.6, "centre_eV": -2.59, "lower_mark_eV": -4.2, "upper_mark_eV": -1.0}}, "shares_within_0.3_eV_of_the_valence_band_top_percent": {"Pu 5f": 57, "O 2p": 30, "U 5f": 8, "the rest": 5}, "shares_within_0.3_eV_of_the_conduction_band_bottom_percent": {"U 5f": 82, "Pu 5f": 16, "O 2p": 1, "the rest": 1}, "shares_of_the_highest_filled_state_percent": {"Pu 5f": 53, "O 2p": 31, "U 5f": 11, "the rest": 5}, "shares_of_the_lowest_empty_state_percent": {"U 5f": 51, "Pu 5f": 45, "O 2p": 2, "the rest": 2}, "other_spins_edge_below_the_valence_band_top_eV": 0.75, "other_spins_edge_above_the_conduction_band_bottom_eV": 0.02, "top_and_bottom_have_opposite_spins": false}, "structure": {"cell": {"a": 7.975, "c": 19.308}, "sites": [["Cs", "6c", 0, 0, 0.3792], ["U", "9d", 0.5, 0, 0.5], ["Pu", "3a", 0, 0, 0], ["O", "18h", 0.1268, 0.8732, 0.1862], ["O", "18h", 0.1318, 0.8682, 0.9342]], "relaxed_in": "r²SCAN+U (U = 1 eV on uranium and 1 eV on Pu)", "starting_structure": "a calculated one from the Alexandria database"}, "ground_state": {"method": "r²SCAN+U", "program": "dft", "energy_above_hull_meV_per_atom": 32, "magnetic_order": "ferromagnetic", "kind_of_order_is_decided_in_this_method": false}, "notes_on_the_results": {"notes": ["The highest energy at which Cs 5p holds most of the states is −7.37 eV, and the next band begins 2.45 eV above that.", "The remaining notes are on the crystal's structure and ground state.", "The ground state's moments on plutonium are the spins alone, without the orbital moments that spin–orbit coupling brings. The real moments on plutonium, and their order, may be quite different, or they may vanish.", "The magnetic order is undecided, since the lowest states are too close to rank with confidence. The spins lie 7.9 Å or more apart and hardly couple, so they would be paramagnetic at all but the lowest temperatures.", "The electrons with a U may settle in several states, and this is the lowest that a search found in this cell."]}, "run_times": {"this_property": ["r²SCAN+U single point with density of states (18 atoms, 4×4×4 k-mesh, 9×9×9 k-mesh for the density of states, spin-polarised): 69 s on 16 vCPUs (AMD EPYC)."]}}